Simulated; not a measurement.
{"formula": "Rb2TlRuCl6", "space_group": "I4/m", "property": "magnetic ground state among collinear orders", "method": {"name": "r²SCAN+rVV10", "program": "dft", "known_error": "On insulators without a U in our tests, it told rightly whether a magnet has a net moment or is an antiferromagnet in 124 of 135, missed measured ordered moments by 0.4 μB on average, and gave an order to 9 of 22 that really have none. Its competing phases and elements may have used any of our builds. Put on one zero, their energies agreed within 0.13 meV per atom in nine of ten, but about one magnetic run in fifty ended in another state."}, "notes": ["The moments are spins alone, and a site's is that within a sphere whose radius is about 0.4 of its atom's shortest bond. That holds only a third to three quarters of a 4d or 5d ion's spin.", "The values with spin–orbit coupling rest on a further run, with no atom moved and the spins started along c. All the others leave it out.", "Without a U, the gap in r²SCAN+rVV10 of a compound with moments on an open d shell can be several times too narrow.", "The magnetic orders were compared without spin–orbit coupling, which is strong on Ru, and can change which is lowest."], "caution": "Some of these results are doubtful; see the notes after them.", "structure": {"cell": {"a": 7.296, "c": 10.867}, "sites": [["Rb", "4d", 0, 0.5, 0.25], ["Tl", "2a", 0, 0, 0], ["Ru", "2b", 0, 0, 0.5], ["Cl", "4e", 0, 0, 0.278], ["Cl", "8h", 0.2155, 0.348, 0]], "relaxed_in": "r²SCAN+rVV10", "starting_structure": "a calculated one from the Open Quantum Materials Database"}, "values": {"magnetic_order": "antiferromagnetic", "kind_of_order_is_decided_in_this_method": true, "net_moment_μB_per_formula_unit": 0.0, "site_moments_μB": {"Ru": [0.72, -0.72]}, "with_spin_orbit": {"sizes_of_spin_moments_μB": {"Ru": 0.71}}, "without_it_on_the_same_k_points": {"sizes_of_spin_moments_μB": {"Ru": 0.72}}, "list_of_orders": [{"order": "the ground state's order (spins opposed in all of the Ru–Ru pairs at 7.30 Å and half at 7.49 Å)", "energy_meV_per_magnetic_atom": -5.5}, {"order": "spins opposed in half of the Ru–Ru pairs at 7.30 Å and half at 7.49 Å", "energy_meV_per_magnetic_atom": -3.3}, {"order": "parallel spins", "energy_meV_per_magnetic_atom": 0}, {"order": "spins opposed in none of the Ru–Ru pairs at 7.30 Å and all at 7.49 Å", "energy_meV_per_magnetic_atom": 0.4}]}, "ground_state": {"method": "r²SCAN+rVV10", "program": "dft", "energy_above_hull_meV_per_atom": 41}, "notes_on_the_results": {"notes": ["By their coarse meshes of k-points, the list's energies can be several meV off.", "Spins are opposed in all of the Ru–Ru pairs at 7.30 Å and in half at 7.49 Å. The spins form alternating (110) layers, 5.2 Å apart. With its spins parallel, the net moment is 1.00 μB per formula unit, which counts the spin outside the spheres too.", "This is the lowest state found from five collinear starts. The list's distances and energies, per Ru, are from rougher runs with fewer k-points, on the structure relaxed from parallel spins. With the two compared states relaxed and with the full k-points, this state lies 5.5 meV per Ru below parallel spins. The list leaves out the state without moments, which lies at +314."]}}